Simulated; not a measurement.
{"formula": "VS4", "space_group": "C2/c", "property": "vacancy", "of": {"defect": "S vacancy", "site": ["S", "8f", 0.2225, 0.2021, 0.7443], "charge": 0}, "method": {"name": "r²SCAN+rVV10 supercell, relaxed in a fixed cell", "program": "dft", "known_error": "In 25 pure metals the vacancy's energy was 0.3 eV from the measured one on average and up to 1.1 eV off, and five vacancies other than O's in compounds with a gap were 0.2 to 1.1 eV too low; no alloy or metallic compound was checked, and of magnetic compounds only two oxides, whose O vacancies were 0.3 and 0.9 eV too high."}, "notes": ["It is in an antiferromagnetic supercell of 80 atoms that repeats every 12.4 Å.", "In the compound the chemical potential of S is at most its element's, and wherever it is lower, the vacancy costs less by as much.", "Only the neutral defect was calculated, though in a crystal with a gap a charged one may cost less.", "An element's sites are numbered in the order in which the structure lists them.", "The remaining notes are on the crystal's structure and ground state.", "Without a U, the gap in r²SCAN+rVV10 of a compound with moments on an open d shell can be several times too narrow.", "r²SCAN+rVV10 can choose the wrong magnetic order, or give one to a crystal that really has none."], "structure": {"cell": {"a": 12.808, "b": 10.344, "c": 6.792, "beta": 110.87}, "sites": [["V", "8f", 0.1259, 0.2486, 0.3759], ["S", "8f", 0.0168, 0.3464, 0.0278], ["S", "8f", 0.0317, 0.1509, 0.0422], ["S", "8f", 0.2225, 0.2021, 0.7443], ["S", "8f", 0.247, 0.0687, 0.5467]], "relaxed_in": "r²SCAN+rVV10", "starting_structure": "a measured one from the Crystallography Open Database"}, "values": {"formation_energy_with_its_atom_put_in_its_element_eV": 0.73, "the_same_with_no_atom_moved_eV": 1.24, "element_as": "orthorhombic S₈ (space group Fddd)", "change_of_net_moment_muB": 0.0}, "ground_state": {"method": "r²SCAN+rVV10", "program": "dft", "energy_above_hull_meV_per_atom": 0, "magnetic_order": "antiferromagnetic"}, "notes_on_the_results": {"notes": ["Of the sites that DFT relaxed, the cheapest is S3.", "Relaxing moves the nearest atoms: 1 S by 0.33 Å inwards; 2 V by 0.04 Å outwards on average.", "The crystal's gap in r²SCAN+rVV10 is 1.37 eV, and the vacancy leaves 2.0 empty states in it, about 1.0 eV above the valence band.", "A learned potential (PET-OMat) gave DFT its first guesses, and found no other low minimum by pushing the atoms around this vacancy. From the undistorted crystal, DFT reached the same energy. Also relaxed: S2, 0.33 eV higher (its largest move is S's 0.41 Å); S1, 0.33 eV higher (its largest move is S's 0.40 Å). S4 doesn't count, since on relaxing a neighbour moves into the vacancy."]}, "run_times": {"this_property": ["The learned potential PET-OMat, relaxations of a supercell with a vacancy (79 atoms, 4 defect positions): 74 s on 16 vCPUs (Intel Xeon).", "r²SCAN+rVV10 relaxation in a fixed cell, 10 runs (5 k-points, spin-polarised): from 4.0 min (80 atoms, 4 steps) to 32 min (79 atoms, 10 steps) on 16 vCPUs, summing to 2.8 h.", "r²SCAN+rVV10 single point, 7 runs (spin-polarised): from 49 s (40 atoms, 10 k-points) to 6.3 min (79 atoms, 16 k-points) on 16 vCPUs, summing to 20 min.", "Together these used 51 vCPU-hours.", "Its runs, timed or not, include those on the perfect crystal, but not any shared ones behind its element's energy."]}}